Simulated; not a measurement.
{"formula": "PdHfTe2", "space_group": "P2_1/c", "property": "orbital make-up of the electronic states", "method": {"name": "r²SCAN+rVV10, with Löwdin's projections of the states", "program": "our DFT code", "known_error": "In our tests on 61 crystals, our DFT code and VASP agreed within 0.05 eV on a centre and 1 point on a share nine times in ten, but another choice of orbitals often changes a share by 10 to 60% of itself, and typically moves a centre by 0.1 eV, or by 0.3 for an early metal's d and 0.7 for a metal's p."}, "notes": ["Our DFT code projects the states on free atoms' orbitals, made orthogonal by Löwdin's method, and our own script averages over energy, so counts and shares are approximate.", "A shell's centre is the mean energy of the middle 80% of its filled states, over all its element's atoms, and its marks are the means around their 10% and 90% points. Its count includes its share of the bonds, so a formally empty shell has one too.", "Energies are from the valence-band top, and states are counted down to −12 eV, or −17 for Hf 5d, Te 5s and Te 5p. A shell may have gaps between its marks, so its centre is a mean and needn't be a level. Weight in a distant band can pull a mark far out, and the centre too.", "The shares of the highest filled and the lowest empty state are means over any states that are degenerate with them. Those within 0.3 eV can differ, since a flatter band nearby can outweigh that state.", "The rest of the states lies in shells that aren't named, such as most elements' outer s, or in no orbital, as between the atoms. Most metals' empty p shells aren't projected on, so their neighbours' counts and shares take in part of that weight.", "These states are calculated without spin–orbit coupling, which would split Hf 5d and Te 5p, and could mix or swap the make-up of the band edges.", "The remaining notes are on the crystal's structure and ground state.", "Without spin–orbit coupling, a narrow gap in r²SCAN+rVV10 of a compound of Sb, Te, Hg or Tl can be too wide as well as too narrow.", "With spin–orbit coupling a gap in r²SCAN+rVV10 is usually too narrow, so it needn't be nearer the real one than the gap without."], "values": {"filled_shells": {"Pd 4d": {"electrons_per_atom": 9.2, "centre_eV": -3.55, "lower_mark_eV": -5.1, "upper_mark_eV": -1.5}, "Hf 5d": {"electrons_per_atom": 2.9, "centre_eV": -3.01, "lower_mark_eV": null, "upper_mark_eV": -1.0}, "Te 5s": {"electrons_per_atom": 1.8, "centre_eV": -11.35, "lower_mark_eV": -12.2, "upper_mark_eV": -6.6}, "Te 5p": {"electrons_per_atom": 4.3, "centre_eV": -2.98, "lower_mark_eV": -5.3, "upper_mark_eV": -0.9}}, "shares_within_0.3_eV_of_the_valence_band_top_percent": {"Te 5p": 63, "Pd 4d": 20, "Hf 5d": 13, "Te 5s": 1, "the rest": 4}, "shares_within_0.3_eV_of_the_conduction_band_bottom_percent": {"Hf 5d": 71, "Pd 4d": 14, "Te 5p": 11, "the rest": 3}, "shares_of_the_highest_filled_state_percent": {"Te 5p": 67, "Pd 4d": 21, "Hf 5d": 6, "Te 5s": 1, "the rest": 5}, "shares_of_the_lowest_empty_state_percent": {"Hf 5d": 75, "Pd 4d": 15, "Te 5p": 7, "the rest": 3}}, "structure": {"cell": {"a": 8.308, "b": 6.847, "c": 8.462, "beta": 116.76}, "sites": [["Pd", "4e", 0.1068, 0.1583, 0.0632], ["Hf", "4e", 0.0269, 0.5356, 0.8095], ["Te", "4e", 0.2283, 0.732, 0.1595], ["Te", "4e", 0.3153, 0.2441, 0.4045]], "relaxed_in": "r²SCAN+rVV10", "starting_structure": "a calculated one from the Alexandria database"}, "ground_state": {"method": "r²SCAN+rVV10", "program": "our DFT code", "energy_above_hull_meV_per_atom": 42, "magnetic_order": "none"}, "notes_on_the_results": {"notes": ["Part of Hf 5d lies far down, among the s bands, which pull its lower mark down to −7.9 eV, so that isn't given as a value.", "The remaining notes are on the crystal's structure and ground state.", "Spin–orbit coupling takes the ground state's density of states at the Fermi level from 0.00 to 0.03 per eV per atom."]}, "run_times": {"this_property": ["Our DFT code, r²SCAN+rVV10 single point with density of states (16 atoms, 80 k-points, 8×8×8 k-mesh for the density of states): 89 s on 16 vCPUs (Intel Xeon)."]}}